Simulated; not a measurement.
{"formula": "AgAl5S8", "space_group": "F-43m", "property": "phonon spectrum", "method": {"name": "harmonic phonons by finite displacements in r²SCAN", "program": "The DFT code for the forces and phonopy 4.13 for the interpolation, with our own scripts for the force constants and sums", "known_error": "In our tests of r²SCAN on insulators without moments, the highest optical frequency at Γ, without any longitudinal shift, was typically 1.3% from the measured one (91 crystals) and the entropy at 298 K 1.2% (62), with nine in ten within about 6 and 4%, but one soft polar mode was 30% too low."}, "notes": ["The force constants are from frozen waves at 3 distinct wavevectors, on a superlattice that is at least 14 Å across.", "The LO–TO splitting is from Born charges and ε∞ found by perturbation theory with r²SCAN.", "The optical frequencies at Γ are without the shift of the longitudinal modes.", "The sums over the modes are given whether or not the crystal survives to each temperature, and leave out anharmonicity and thermal expansion.", "An instability between the calculated wavevectors could be missed, as could a weak one to a uniform strain.", "The Debye temperature is that of a Debye spectrum with the same mean frequency, and can lie far from the usual one, which rests on the sound waves.", "The dispersion's lines are in the reciprocal axes of the conventional cell, and run from Γ up to the wave that doubles the primitive cell. A point with * is interpolated, which is least sure for the lowest branches, and can make a real mode imaginary. At ζ = 0 the longitudinal modes have their shift for that direction.", "The remaining notes are on the crystal's structure and ground state.", "r²SCAN puts Cu's and Ag's filled d levels too high, so such a compound's gap is typically 0.6 to 1.1 eV too narrow, and can close."], "structure": {"cell": {"a": 10.12}, "sites": [["Ag", "4a", 0, 0, 0], ["Al", "4c", 0.25, 0.25, 0.25], ["Al", "16e", 0.6318, 0.6318, 0.6318], ["S", "16e", 0.3832, 0.3832, 0.3832], ["S", "16e", 0.8632, 0.8632, 0.8632]], "relaxed_in": "r²SCAN", "starting_structure": "a calculated one from the Materials Project"}, "values": {"has_imaginary_modes": false, "highest_frequency_cm-1": 486, "optical_frequencies_at_gamma_cm-1": [95, 95, 95, 113, 113, 113, 169, 169, 172, 172, 172, 197, 197, 197, 232, 232, 263, 263, 263, 308, 308, 308, 315, 315, 315, 346, 346, 359, 359, 359, 361, 361, 361, 368, 380, 461, 461, 461, 471], "highest_longitudinal_frequency_at_gamma_cm-1": 482, "frequencies_at_zone_boundary_cm-1": {"L": [53, 53, 93, 98, 98, 116, 128, 128, 165, 165, 196, 209, 210, 213, 213, 222, 231, 231, 239, 239, 250, 250, 287, 287, 308, 309, 314, 329, 329, 339, 339, 346, 346, 357, 365, 365, 387, 427, 427, 454, 458, 486], "X": [63, 63, 98, 119, 123, 123, 151, 151, 166, 176, 190, 190, 203, 206, 210, 228, 228, 230, 249, 249, 257, 268, 278, 280, 280, 321, 321, 324, 324, 336, 344, 344, 345, 356, 369, 374, 374, 430, 430, 440, 454, 456]}, "dispersion_cm-1": {"(ζ, 0, 0)": {"ζ = 0": [0, 0, 0, 95, 95, 95, 113, 113, 113, 169, 169, 172, 172, 174, 197, 197, 197, 232, 232, 263, 263, 270, 308, 308, 313, 315, 315, 315, 346, 346, 359, 359, 359, 361, 361, 368, 380, 440, 461, 461, 471, 482], "ζ = 1/2*": [54, 54, 82, 100, 100, 117, 120, 134, 134, 173, 173, 179, 179, 198, 203, 218, 218, 232, 250, 255, 255, 271, 293, 293, 310, 318, 322, 322, 325, 340, 342, 349, 349, 363, 369, 369, 383, 447, 447, 448, 459, 467], "ζ = 1": [63, 63, 98, 119, 123, 123, 151, 151, 166, 176, 190, 190, 203, 206, 210, 228, 228, 230, 249, 249, 257, 268, 278, 280, 280, 321, 321, 324, 324, 336, 344, 344, 345, 356, 369, 374, 374, 430, 430, 440, 454, 456]}, "(ζ, ζ, 0)": {"ζ = 0": [0, 0, 0, 95, 95, 95, 113, 113, 113, 169, 169, 172, 172, 174, 197, 197, 197, 232, 232, 263, 263, 270, 308, 308, 313, 315, 315, 315, 346, 346, 359, 359, 359, 361, 361, 368, 380, 440, 461, 461, 471, 482], "ζ = 1/2*": [48, 67, 91, 96, 116, 120, 133, 136, 162, 165, 178, 193, 196, 205, 212, 228, 232, 237, 243, 245, 252, 252, 285, 292, 299, 313, 317, 327, 327, 339, 340, 346, 350, 363, 364, 366, 386, 427, 439, 451, 457, 472], "ζ = 1": [63, 63, 98, 119, 123, 123, 151, 151, 166, 176, 190, 190, 203, 206, 210, 228, 228, 230, 249, 249, 257, 268, 278, 280, 280, 321, 321, 324, 324, 336, 344, 344, 345, 356, 369, 374, 374, 430, 430, 440, 454, 456]}, "(ζ, ζ, ζ)": {"ζ = 0": [0, 0, 0, 95, 95, 95, 113, 113, 113, 169, 169, 172, 172, 174, 197, 197, 197, 232, 232, 263, 263, 270, 308, 308, 313, 315, 315, 315, 346, 346, 359, 359, 359, 361, 361, 368, 380, 440, 461, 461, 471, 482], "ζ = 1/4*": [39, 39, 82, 92, 92, 114, 125, 125, 125, 167, 167, 187, 187, 192, 203, 211, 211, 239, 239, 259, 259, 262, 297, 297, 308, 312, 323, 323, 333, 342, 342, 353, 353, 363, 363, 366, 383, 445, 445, 448, 464, 485], "ζ = 1/2": [53, 53, 93, 98, 98, 116, 128, 128, 165, 165, 196, 209, 210, 213, 213, 222, 231, 231, 239, 239, 250, 250, 287, 287, 308, 309, 314, 329, 329, 339, 339, 346, 346, 357, 365, 365, 387, 427, 427, 454, 458, 486]}}, "density_of_states": {"bin_width_cm-1": 25, "percent_of_modes": [0, 1, 4, 4, 6, 5, 5, 5, 8, 10, 5, 6, 7, 11, 8, 3, 1, 5, 6, 1]}, "mean_frequency_cm-1": 263, "mean_frequency_by_element_cm-1": {"Ag": 104, "Al": 282, "S": 272}, "debye_temperature_of_the_mean_frequency_K": 505, "widest_gap_cm-1": 33, "branch_groups": [{"branches": 37, "range_cm-1": [0, 387], "kinetic_energy_percent": {"S": 57, "Al": 35}}, {"branches": 5, "range_cm-1": [420, 486], "kinetic_energy_percent": {"S": 57, "Al": 43}}], "zero_point_energy_meV_per_atom": 49.0, "vibrational_free_energy_meV_per_atom": {"50 K": 49, "100 K": 47, "200 K": 36, "298 K": 15, "600 K": -87, "1000 K": -280}, "vibrational_entropy_J_per_K_mol_atoms": {"50 K": 1.6, "100 K": 5.9, "200 K": 15.8, "298 K": 23.8, "600 K": 39.9, "1000 K": 52.3}, "isochoric_heat_capacity_J_per_K_mol_atoms": {"50 K": 3.4, "100 K": 9.9, "200 K": 18.3, "298 K": 21.5, "600 K": 24.0, "1000 K": 24.6}, "isochoric_specific_heat_at_298_K_J_per_g_K": 0.603, "mean_on_site_force_constant_N_per_m": {"Ag": 99, "Al": 145, "S": 159}, "rms_displacement_along_one_axis_at_298_K_Å": {"Ag": 0.111, "Al": 0.092, "S": 0.085}, "rms_displacement_along_one_axis_at_0_K_Å": {"Ag": 0.044, "Al": 0.053, "S": 0.049}}, "ground_state": {"method": "r²SCAN", "program": "dft", "energy_above_hull_meV_per_atom": 27, "magnetic_order": "none"}, "notes_on_the_results": {"notes": ["The zone's boundary is listed only where a wave doubles the cell. The softest mode there has 56% of its kinetic energy on Ag, 27% on S and 17% on Al, and moves the atoms mostly across the wavevector. Ag moves furthest."]}, "run_times": {"this_property": ["r²SCAN single point (14 atoms, 128 k-points): 11 s on 4 vCPUs (AMD EPYC).", "r²SCAN single point, 24 runs: from 9 s (14 atoms, 128 k-points) to 24 s (28 atoms, 64 k-points) on 16 vCPUs (AMD EPYC), summing to 6.5 min.", "r²SCAN DFPT permittivity and Born charges with their ground state (14 atoms, 4×4×4 k-mesh, further k-points of its own for the field's response): 10 s on 16 vCPUs (AMD EPYC).", "phonopy, phonon spectrum and thermal properties from given force constants (14 atoms): 2 s on 4 vCPUs (AMD EPYC).", "phonopy, phonon density of states from given force constants (14 atoms): 2 s on 4 vCPUs (AMD EPYC).", "phonopy, phonon dispersion from given force constants (14 atoms): 2 s on 4 vCPUs (AMD EPYC).", "Together these used 1.8 vCPU-hours."]}}